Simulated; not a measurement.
{"case": "O as an interstitial at the interface of NiSi(001) on Si(001)", "method": "The results below are calculated by density functional theory, and not measured. Each follows the name of its functional. The learned potential PET-MAD relaxed 348 starting structures. From its lowest, the roomiest holes and displacements of the best, r²SCAN in our DFT code (PAW, 500 eV, Gaussian smearing of 0.1 eV) relaxed 30 to 0.02 eV/Å on a shifted 3×2 k-mesh, and gave the listed sites' values on 5×4. The slab has a dipole correction. Its two ends are held, at the distance that PET-MAD's relaxation or else the clean cell gave, unless r²SCAN's stress across it was over 0.3 GPa and so reset that. HSE06, also in our DFT code, ran on the whole cell at r²SCAN's structures. Its value is its difference from r²SCAN on 3×2, added to r²SCAN's. Taking that on 2×2 instead moves the energies and shifts that are given by up to 0.02 eV. For 4 of HSE06's sites our DFT code warned that a state with a gap or unpaired electrons might lie lower, which wasn't pursued. Band edges are the bulk crystal's in the same functional, placed in the cell by the potential at its atoms. For the lower density, only each region's lowest site, and any undistorted rival of a distorted one, were relaxed again by r²SCAN in a wider cell, with spin where they had it and values on 2×3. The meshes leave a change of under about 0.03 eV between the densities unresolved. A site has spin only where a moment is given. Nothing has spin–orbit coupling.", "check_against_measurements": "This method failed its check against measurements: r²SCAN missed 14 segregation and partition energies at silicides and germanides by 0.46 eV (root mean square), against 0.28 eV for guessing zero, though nearly all of those rest on one study each and about half weren't at equilibrium. Its shifts at the lowest site missed 22 measured changes in the effective barrier, mostly at unknown densities of dopant, by 0.26 eV, against 0.29 eV for guessing no change, and had the right sign for only 11 of the 15 that were 0.1 eV or more. No measurement tested the segregation energy from the semiconductor's interior, which site is lowest, the barriers themselves, or any value in HSE06 or at the lower density.", "numerical_checks": "In 24 cases at contacts, r²SCAN single points in VASP came within 0.08 eV of our DFT code's for one segregation energy each and any shift, and a finer k-mesh moved those by up to 0.04 eV. A longer search found no lower site for that energy but for a form of Se in Si that only a dense sheet can take. A slab thinner by a fifth moved four dopants' energies at one contact by up to 0.07 eV from the semiconductor's interior and 0.13 eV from the metal's.", "limits": "This is one ordered interface at 0 K, with one dopant atom in each cell. It has no steps, dislocations, vacancies, clusters or second phases, which can dominate a real sample, and nothing tests whether so much of the dopant would dissolve.", "interface": "Calculated figures here are r²SCAN's, unless another method is named. NiSi (MnP type, space group Pnma, with a = 5.11, b = 3.35 and c = 5.57 Å before straining) is laid with its (001) face on Si(001), and its [2 1 0] direction along the semiconductor's [0 1 0]. The semiconductor has r²SCAN's own lattice, and the contact is strained to fit it, by +1.3% along that direction and +2.7% across it, with a shear strain of 0.5%. That leaves it under a mean tension of 3.5 GPa, which a relaxed film lacks. That stress lowers a dopant's energy inside the contact by about 0.11 eV for each 5 Å³ that it adds, and does the opposite for one that shrinks the crystal. This orientation was picked because it fits a small cell, and needn't be the one in which a real film grows. The Si ends in a plane of 5 Si (a whole one has 6), with 1 bond between those atoms. The next plane has 1 Ni, and the one over it 6 Si. At the interface, 1 Si and 1 Ni lie off the contact's own sites, and are counted with it. The bonds from the semiconductor to the contact, up to 1.2 times the sum of the covalent radii, are 8 Si–Ni of 2.30 to 2.79 Å and 7 Si–Si of 2.32 to 2.61 Å. The slab has 30 Å of the semiconductor under 17 Å of the contact. The contact's far face is held on the strained crystal's sites, and is bare. Hydrogen closes every bond of the semiconductor's far face. The learned potential PET-MAD searched over where each crystal ends and how the two lie, with single atoms of Ni and Si added or removed, and r²SCAN relaxed 10 of its lowest structures. The lowest of those was taken. Short anneals with that potential then found no lower arrangement of the same atoms, and in r²SCAN another is only 0.07 eV higher. The search may have missed a lower structure, and kept only abrupt ones, so any mixing or further reaction of the two crystals is left out. The structure wasn't compared with a measured one.", "definitions": "The segregation energy is that of the cell with O on the lowest site found at the interface, less that with it on the lowest found in one side's interior, both as an interstitial. It is negative where the dopant prefers the interface, which reaches from about 3.4 Å under the boundary to 3.7 Å over it. The boundary is the height at which Si, below, meets NiSi. The energies in sites count from that lowest site at the interface. Every cell is neutral and has one dopant, so in an interior too the dopants form a sheet. Its carriers can pass to the other side, 1 to 2 nm away, so that reference isn't a bulk crystal's at a set Fermi level. The shift is the doped cell's barrier for electrons less the clean cell's, from the electrostatic potential at the deep atoms of each side, so that it includes any band bending in the first 1 to 2 nm. The barrier for holes changes by as much the other way. A barrier lies between the Fermi level and a band edge of bulk Si, and is negative where the Fermi level is in that band. O was also tried in place of Ni or Si, with DFT only where the potential put that near the lowest. Sites that replace different atoms are compared at the chemical potentials that the crystals Si and NiSi set.", "warnings": ["In r²SCAN the fit leaves NiSi under a mean tension of 3.5 GPa, which can move a misfitting dopant's energy there by tenths of an eV from a relaxed film's.", "Some of these results are doubtful; see the notes after them."], "dopant_density_in_1e14_per_cm2": 1.12, "segregation_energy_eV": {"from the interior of Si": {"r2SCAN": -0.98, "HSE06": -0.92}, "from the interior of NiSi": {"r2SCAN": -3.15, "HSE06": -3.09}}, "electron_barrier_shift_eV": {"r2SCAN": 0.01, "HSE06": 0.0}, "lowest_site_at_the_interface": {"relaxed_in": "r2SCAN", "place": "the interface", "sort": "as an interstitial", "height_over_the_boundary_A": -0.6, "neighbours": "2 Si at 1.63 to 1.65 Å"}, "partition_energy_eV": {"inside NiSi less inside Si": {"r2SCAN": 2.17, "HSE06": 2.17}}, "barriers_eV": {"r2SCAN": {"clean": {"for electrons": 0.67, "for holes": 0.11}, "doped": {"for electrons": 0.68, "for holes": 0.1}}, "HSE06": {"clean": {"for electrons": 0.9, "for holes": 0.25}, "doped": {"for electrons": 0.9, "for holes": 0.25}}}, "at_a_lower_density_in_r2SCAN": {"dopant_density_in_1e14_per_cm2": 0.56, "segregation_energy_eV": {"from the interior of Si": -0.99, "from the interior of NiSi": -3.15}, "electron_barrier_shift_eV": 0.0, "neighbours_at_the_interface": "2 Si at 1.63 to 1.65 Å"}, "over_all_sorts_of_site_in_r2SCAN": {"lowest_sort": {"at the interface": "as an interstitial", "inside Si": "as an interstitial", "inside NiSi": "in place of Ni"}, "segregation_energy_eV": {"from the interior of Si": -0.98, "from the interior of NiSi": -2.64}, "electron_barrier_shift_eV": 0.01}, "sites": [{"relaxed_in": "r2SCAN", "place": "the interior of Si", "sort": "as an interstitial", "height_over_the_boundary_A": -15.7, "neighbours": "2 Si at 1.61 Å", "counts_as_the_interface": false, "energy_eV": {"r2SCAN": 1.01}}, {"relaxed_in": "r2SCAN", "place": "the interior of Si", "sort": "as an interstitial", "height_over_the_boundary_A": -12.8, "neighbours": "2 Si at 1.61 Å", "counts_as_the_interface": false, "energy_eV": {"r2SCAN": 0.98, "HSE06": 0.92}}, {"relaxed_in": "r2SCAN", "place": "the interface", "sort": "as an interstitial", "height_over_the_boundary_A": -1.6, "neighbours": "2 Si at 1.63 to 1.64 Å", "counts_as_the_interface": true, "energy_eV": {"r2SCAN": 0.43}, "electron_barrier_shift_eV": {"r2SCAN": -0.01}}, {"relaxed_in": "r2SCAN", "place": "the interface", "sort": "as an interstitial", "height_over_the_boundary_A": -0.6, "neighbours": "2 Si at 1.63 to 1.65 Å", "counts_as_the_interface": true, "energy_eV": {"r2SCAN": 0.0, "HSE06": 0.0}, "electron_barrier_shift_eV": {"r2SCAN": 0.01, "HSE06": 0.0}}, {"relaxed_in": "r2SCAN", "place": "the interface", "sort": "as an interstitial", "height_over_the_boundary_A": -0.4, "neighbours": "2 Si at 1.63 to 1.64 Å", "counts_as_the_interface": true, "energy_eV": {"r2SCAN": 0.12, "HSE06": 0.13}, "electron_barrier_shift_eV": {"r2SCAN": -0.01, "HSE06": -0.01}}, {"relaxed_in": "r2SCAN", "place": "the interface", "sort": "as an interstitial", "height_over_the_boundary_A": 0.2, "neighbours": "2 Si at 1.63 to 1.69 Å", "counts_as_the_interface": true, "energy_eV": {"r2SCAN": 0.31}, "electron_barrier_shift_eV": {"r2SCAN": 0.04}}, {"relaxed_in": "r2SCAN", "place": "the interior of NiSi", "sort": "as an interstitial", "height_over_the_boundary_A": 6.6, "neighbours": "2 Si at 1.67 to 1.71 Å and 1 Ni at 1.88 Å", "counts_as_the_interface": false, "energy_eV": {"r2SCAN": 3.15, "HSE06": 3.09}}, {"relaxed_in": "r2SCAN", "place": "the interior of NiSi", "sort": "in place of Ni", "height_over_the_boundary_A": 6.8, "neighbours": "3 Si at 1.75 to 1.82 Å", "replaces_atom": 225, "moved_off_that_site_A": 1.2, "counts_as_the_interface": false, "energy_eV": {"r2SCAN": 2.64}}, {"relaxed_in": "r2SCAN", "place": "the interior of NiSi", "sort": "as an interstitial", "height_over_the_boundary_A": 6.8, "neighbours": "1 Si at 1.65 Å and 3 Ni at 1.96 to 2.05 Å", "counts_as_the_interface": false, "energy_eV": {"r2SCAN": 3.24}}, {"relaxed_in": "r2SCAN", "place": "the interior of NiSi", "sort": "in place of Ni", "height_over_the_boundary_A": 6.9, "neighbours": "3 Si at 1.74 to 1.80 Å", "replaces_atom": 241, "moved_off_that_site_A": 1.1, "counts_as_the_interface": false, "energy_eV": {"r2SCAN": 2.72}}], "change_in_an_electrons_potential_energy": {"about": "In r²SCAN, with the dopant on that lowest site: the median over the other atoms in slices of 4 Å, against the deep atoms of Si.", "height_over_the_boundary_A": [-29, -26, -22, -18, -14, -10, -5, -2, 2, 6, 10, 14, 16], "eV": [0.0, 0.0, 0.0, 0.0, 0.0, 0.0, -0.01, -0.03, 0.0, 0.0, 0.0, -0.01, -0.01]}, "structures": {"about": "Cartesian positions in Å, both relaxed in r²SCAN. The doped one has the lowest site at the interface, and began from PET-MAD's relaxed structure. Atoms count from 1.", "cell": [[3.8496, 7.6993, 0.0], [-7.6993, 7.6993, 0.0], [0.0, 0.0, 60.9708]], "boundary_z": 37.75, "held_atoms": [1, 2, 9, 10, 17, 18, 25, 26, 33, 34, 41, 42, 49, 50, 51, 52, 53, 54, 55, 56, 57, 58, 59, 60, 204, 205, 206, 207, 220, 221, 222, 223, 236, 237, 238, 239, 252, 253, 254, 255, 268, 269, 270, 271], "clean": ["Si 3.535 7.681 7.873", "Si 0.033 1.907 9.158", "Si -5.745 5.756 10.518", "Si -5.783 7.681 11.877", "Si -0.008 11.530 13.237", "Si -3.854 5.755 14.597", "Si 1.920 9.605 15.958", "Si -1.929 3.830 17.319", "Si -0.315 3.832 7.873", "Si 0.033 5.756 9.159", "Si -5.746 9.605 10.518", "Si 1.917 3.831 11.877", "Si -3.858 7.680 13.237", "Si -3.854 9.605 14.598", "Si -1.929 5.755 15.958", "Si -1.929 7.679 17.318", "Si -0.315 7.681 7.873", "Si 0.033 9.606 9.159", "Si 1.954 5.756 10.518", "Si 1.917 7.681 11.877", "Si -3.858 11.530 13.237", "Si -3.854 13.454 14.597", "Si -1.929 9.605 15.958", "Si -1.929 11.529 17.319", "Si -0.315 11.531 7.873", "Si -3.817 5.756 9.159", "Si -1.896 1.906 10.518", "Si -1.933 3.831 11.877", "Si 3.842 7.680 13.237", "Si -0.005 1.906 14.597", "Si -1.930 13.454 15.958", "Si -5.779 7.679 17.318", "Si -4.165 7.681 7.873", "Si -3.817 9.606 9.159", "Si -1.896 5.756 10.518", "Si -1.933 7.681 11.877", "Si -0.008 3.831 13.237", "Si -0.005 5.755 14.597", "Si -5.779 9.605 15.958", "Si -5.779 11.529 17.319", "Si -4.164 11.531 7.873", "Si -3.816 13.456 9.159", "Si -1.896 9.605 10.518", "Si -1.933 11.530 11.877", "Si -0.008 7.680 13.237", "Si -0.005 9.605 14.598", "Si 1.920 5.755 15.958", "Si 1.920 7.679 17.318", "H 2.062 7.680 7.670", "H -7.448 7.681 6.500", "H 0.252 3.832 6.500", "H -1.788 3.831 7.670", "H -1.788 7.683 7.670", "H 0.252 7.680 6.501", "H -1.788 11.531 7.670", "H -3.599 3.832 6.500", "H -5.638 7.681 7.670", "H -3.597 7.682 6.500", "H -5.637 11.531 7.671", "H -3.597 11.531 6.501", "Si -3.854 15.378 18.679", "Si -0.004 1.904 20.039", "Si -1.928 13.454 21.402", "Si -5.778 7.680 22.763", "Si -0.003 11.527 24.118", "Si -3.856 5.751 25.477", "Si 1.924 9.603 26.849", "Si -1.931 3.830 28.212", "Si -3.853 15.369 29.562", "Si -0.005 3.830 18.680", "Si -0.004 5.755 20.040", "Si -5.779 9.603 21.399", "Si -5.778 11.527 22.759", "Si -3.853 7.681 24.125", "Si -3.852 9.607 25.487", "Si -1.932 5.746 26.836", "Si -1.925 7.673 28.185", "Si -0.009 3.836 29.577", "Si -0.004 7.679 18.678", "Si -0.004 9.603 20.039", "Si 1.921 5.755 21.402", "Si 1.921 7.679 22.764", "Si -3.852 11.526 24.119", "Si -3.852 13.449 25.479", "Si -1.923 9.611 26.846", "Si -1.925 11.536 28.213", "Si -0.003 7.657 29.543", "Si -0.004 11.529 18.680", "Si -3.854 5.755 20.040", "Si 1.921 9.602 21.400", "Si -1.928 3.829 22.758", "Si -3.853 15.379 24.125", "Si -0.003 1.907 25.485", "Si -1.929 13.452 26.841", "Si -5.780 7.679 28.197", "Si -0.003 11.531 29.582", "Si -3.854 7.679 18.678", "Si -3.854 9.603 20.039", "Si -1.929 5.756 21.401", "Si -1.928 7.680 22.763", "Si -0.004 3.827 24.118", "Si -0.004 5.748 25.481", "Si -5.779 9.610 26.848", "Si -5.777 11.531 28.218", "Si -3.848 7.685 29.541", "Si -3.854 11.529 18.680", "Si -3.853 13.454 20.041", "Si -1.929 9.602 21.399", "Si -1.928 11.526 22.758", "Si -0.003 7.679 24.126", "Si 0.000 9.606 25.484", "Si 1.923 5.744 26.839", "Si 1.926 7.666 28.195", "Si -3.847 11.535 29.580", "Si -0.022 1.896 30.914", "Si -5.741 5.768 32.292", "Si -5.772 7.706 33.649", "Si 0.009 11.466 35.071", "Si -4.063 5.712 36.398", "Si -1.727 1.905 37.974", "Si -0.002 5.762 30.946", "Si -5.784 9.593 32.247", "Si -5.773 11.502 33.606", "Si -3.907 7.696 35.088", "Si -3.691 9.689 36.354", "Si -2.002 5.783 37.556", "Si -0.018 9.568 30.900", "Si 1.926 5.772 32.310", "Si 1.911 7.706 33.685", "Si -3.771 11.503 34.866", "Si -3.848 13.397 36.214", "Si -2.267 7.785 38.707", "Si -3.834 5.784 30.920", "Si 1.890 9.587 32.263", "Si -1.997 3.822 33.589", "Si 0.010 0.012 35.015", "Si 0.012 1.956 36.363", "Si -2.168 13.195 37.837", "Si -3.844 9.594 30.916", "Si -1.930 5.791 32.313", "Si -1.928 7.685 33.750", "Si -0.072 3.782 34.877", "Si -0.032 5.691 36.228", "Si -5.747 10.341 37.471", "Si -3.840 13.460 30.950", "Si -1.921 9.555 32.285", "Si -1.840 11.497 33.589", "Si 0.027 7.764 35.120", "Si 0.037 9.645 36.636", "Si 1.928 5.040 37.331", "Ni -5.861 9.662 39.691", "Ni 0.779 4.334 40.373", "Si -3.802 9.717 38.960", "Si -4.628 11.447 40.749", "Ni -2.969 8.458 42.410", "Ni -4.143 10.689 43.003", "Si -5.232 9.022 41.822", "Si 1.263 3.597 43.589", "Ni -0.466 6.515 39.768", "Ni -1.244 9.086 40.318", "Si 1.891 6.129 39.381", "Si 0.825 8.195 40.809", "Ni 2.346 5.218 42.394", "Ni 1.210 7.523 43.044", "Si 0.089 5.824 41.917", "Si -1.030 8.241 43.635", "Ni -2.566 11.567 39.612", "Ni -3.786 13.638 40.447", "Si -0.415 10.983 39.132", "Si -5.179 5.426 40.746", "Ni 0.052 9.830 42.382", "Ni -1.050 12.223 43.012", "Si -2.165 10.650 41.739", "Si -3.324 12.884 43.521", "Ni 2.879 8.185 39.696", "Ni -2.376 2.676 40.278", "Si -6.408 7.429 39.241", "Si -0.033 2.162 40.918", "Ni -6.016 6.835 42.350", "Ni 0.485 1.402 43.096", "Si 3.219 7.462 41.904", "Si -1.842 2.031 43.618", "Ni -3.042 5.229 39.689", "Ni -4.279 7.652 40.189", "Si -1.078 4.114 39.054", "Si -2.252 6.872 41.066", "Ni -0.762 3.649 42.432", "Ni -1.870 5.993 43.142", "Si -2.930 4.332 41.829", "Si -4.090 6.748 43.606", "Ni -1.899 9.864 37.856", "Ni -5.660 9.812 45.120", "Ni 0.883 4.401 45.786", "Si -3.396 9.184 44.576", "Si -4.540 11.441 46.317", "Ni -2.997 8.345 47.832", "Ni -5.662 9.812 50.557", "Ni 0.883 4.413 51.214", "Ni -4.153 10.652 48.504", "Si -3.394 9.131 50.017", "Si -5.266 9.025 47.302", "Si 1.271 3.621 49.037", "Si -4.553 11.446 51.802", "Ni -3.007 8.348 53.259", "Ni -4.162 10.658 53.937", "Si -5.272 9.029 52.725", "Si 1.272 3.640 54.471", "Ni -0.269 6.713 45.117", "Ni -1.424 9.052 45.796", "Si 1.985 6.023 44.569", "Si 0.834 8.346 46.332", "Ni 2.389 5.254 47.828", "Ni -0.272 6.728 50.559", "Ni -1.425 9.032 51.223", "Ni 1.233 7.555 48.509", "Si 1.997 6.041 50.020", "Si 0.123 5.926 47.297", "Si -1.034 8.247 49.049", "Si 0.834 8.366 51.802", "Ni 2.382 5.269 53.259", "Ni 1.227 7.579 53.937", "Si 0.117 5.949 52.725", "Si -1.038 8.259 54.471", "Ni -2.580 11.380 45.085", "Ni -3.731 13.657 45.746", "Si -0.329 10.685 44.543", "Si -1.472 12.988 46.323", "Ni 0.073 9.875 47.836", "Ni -2.580 11.353 50.559", "Ni -3.732 13.654 51.218", "Ni -1.078 12.191 48.509", "Si -0.315 10.665 50.019", "Si -2.190 10.575 47.287", "Si -3.342 12.871 49.044", "Si -1.473 12.986 51.803", "Ni 0.073 9.888 53.259", "Ni -1.082 12.198 53.937", "Si -2.192 10.569 52.725", "Si -3.347 12.879 54.471", "Ni 2.803 8.238 45.111", "Ni -2.222 2.855 45.793", "Si -6.454 7.588 44.573", "Si 0.059 2.181 46.320", "Ni -6.080 6.805 47.826", "Ni 2.806 8.269 50.560", "Ni -2.194 2.874 51.222", "Ni 0.459 1.401 48.505", "Si -6.474 7.587 50.016", "Si 3.204 7.461 47.295", "Si -1.810 2.081 49.048", "Si 0.065 2.207 51.802", "Ni -6.087 6.809 53.259", "Ni 0.458 1.419 53.937", "Si 3.197 7.489 52.725", "Si -1.807 2.100 54.471", "Ni -3.364 5.193 45.120", "Ni -4.494 7.520 45.782", "Si -1.099 4.472 44.618", "Si -2.240 6.822 46.326", "Ni -0.705 3.707 47.825", "Ni -3.352 5.193 50.558", "Ni -4.503 7.495 51.216", "Ni -1.845 6.022 48.505", "Si -1.086 4.501 50.016", "Si -2.967 4.398 47.293", "Si -4.109 6.712 49.042", "Si -2.245 6.828 51.801", "Ni -0.697 3.729 53.259", "Ni -1.852 6.039 53.937", "Si -2.962 4.410 52.725", "Si -4.117 6.719 54.471"], "doped": ["Si 3.535 7.681 7.741", "Si 0.033 1.907 9.027", "Si -5.747 5.755 10.388", "Si -5.792 7.679 11.747", "Si -0.019 11.527 13.108", "Si -3.871 5.752 14.469", "Si 1.901 9.601 15.830", "Si -1.954 3.826 17.192", "Si -0.315 3.832 7.741", "Si 0.033 5.756 9.027", "Si -5.748 9.604 10.387", "Si 1.907 3.830 11.747", "Si -3.869 7.678 13.108", "Si -3.871 9.602 14.469", "Si -1.948 5.751 15.830", "Si -1.954 7.675 17.191", "Si -0.315 7.681 7.742", "Si 0.033 9.606 9.027", "Si 1.952 5.755 10.387", "Si 1.907 7.679 11.747", "Si -3.869 11.527 13.108", "Si -3.871 13.452 14.469", "Si -1.948 9.601 15.831", "Si -1.954 11.525 17.192", "Si -0.315 11.531 7.742", "Si -3.817 5.756 9.027", "Si -1.898 1.905 10.387", "Si -1.942 3.829 11.747", "Si 3.830 7.678 13.108", "Si -0.022 1.903 14.469", "Si -1.948 13.450 15.830", "Si -5.804 7.675 17.191", "Si -4.165 7.681 7.742", "Si -3.817 9.606 9.027", "Si -1.898 5.755 10.387", "Si -1.942 7.679 11.747", "Si -0.019 3.828 13.108", "Si -0.022 5.752 14.469", "Si -5.798 9.601 15.830", "Si -5.804 11.525 17.192", "Si -4.164 11.531 7.742", "Si -3.816 13.456 9.028", "Si -1.898 9.604 10.387", "Si -1.942 11.528 11.747", "Si -0.019 7.678 13.108", "Si -0.022 9.602 14.469", "Si 1.901 5.751 15.830", "Si 1.896 7.675 17.191", "H 2.062 7.680 7.538", "H -7.448 7.681 6.368", "H 0.252 3.832 6.368", "H -1.788 3.831 7.538", "H -1.788 7.683 7.539", "H 0.252 7.680 6.369", "H -1.788 11.531 7.539", "H -3.599 3.832 6.369", "H -5.638 7.681 7.539", "H -3.597 7.682 6.369", "H -5.637 11.531 7.539", "H -3.597 11.531 6.369", "Si -3.881 15.373 18.552", "Si -0.037 1.899 19.914", "Si -1.963 13.447 21.276", "Si -5.819 7.672 22.639", "Si -0.046 11.520 23.995", "Si -3.903 5.743 25.357", "Si 1.874 9.597 26.727", "Si -1.984 3.820 28.096", "Si -3.913 15.368 29.439", "Si -0.031 3.825 18.554", "Si -0.036 5.750 19.915", "Si -5.813 9.596 21.275", "Si -5.818 11.521 22.636", "Si -3.896 7.671 24.001", "Si -3.902 9.597 25.362", "Si -1.981 5.737 26.718", "Si -1.979 7.665 28.068", "Si -0.061 3.827 29.466", "Si -0.031 7.674 18.552", "Si -0.036 9.598 19.914", "Si 1.887 5.748 21.277", "Si 1.881 7.673 22.640", "Si -3.895 11.518 23.996", "Si -3.901 13.440 25.358", "Si -1.976 9.598 26.720", "Si -1.986 11.521 28.087", "Si -0.058 7.646 29.430", "Si -0.031 11.524 18.554", "Si -3.886 5.750 19.915", "Si 1.886 9.596 21.276", "Si -1.969 3.823 22.635", "Si -3.895 15.371 24.002", "Si -0.051 1.899 25.363", "Si -1.979 13.442 26.719", "Si -5.836 7.669 28.076", "Si -0.067 11.508 29.452", "Si -3.881 7.674 18.552", "Si -3.886 9.598 19.914", "Si -1.963 5.749 21.276", "Si -1.968 7.673 22.640", "Si -0.046 3.820 23.996", "Si -0.052 5.741 25.360", "Si -5.828 9.600 26.726", "Si -5.834 11.523 28.097", "Si -3.905 7.673 29.420", "Si -3.881 11.524 18.554", "Si -3.886 13.449 19.915", "Si -1.963 9.596 21.275", "Si -1.969 11.520 22.635", "Si -0.046 7.672 24.003", "Si -0.049 9.600 25.362", "Si 1.872 5.738 26.719", "Si 1.868 7.662 28.074", "Si -3.907 11.531 29.459", "Si -0.077 1.887 30.806", "Si -5.813 5.781 32.156", "Si -5.829 7.702 33.552", "Si -0.113 11.479 34.901", "Si -4.095 5.689 36.296", "Si -1.374 1.905 38.064", "Si -0.059 5.752 30.838", "Si -5.842 9.590 32.147", "Si -5.838 11.500 33.512", "Si -3.963 7.697 35.006", "Si -3.673 9.704 36.283", "Si -2.054 5.779 37.500", "Si -0.075 9.556 30.790", "Si 1.872 5.771 32.211", "Si 1.844 7.702 33.597", "Si -3.832 11.502 34.767", "Si -3.867 13.388 36.135", "Si -2.241 7.791 38.665", "Si -3.907 5.757 30.782", "Si 1.835 9.571 32.159", "Si -2.056 3.794 33.499", "Si -0.035 0.003 34.933", "Si 0.149 1.954 36.265", "Si -2.175 13.136 37.749", "Si -3.914 9.587 30.793", "Si -2.013 5.740 32.172", "Si -2.052 7.635 33.572", "Si -0.124 3.776 34.807", "Si -0.090 5.686 36.160", "Si -5.691 10.388 37.437", "Si -3.911 13.463 30.825", "Si -1.995 9.543 32.155", "Si -1.942 11.509 33.430", "Si -0.129 7.693 34.917", "Si -0.278 9.582 36.344", "Si 1.902 5.093 37.274", "Ni -5.882 9.632 39.651", "Ni 0.831 4.369 40.374", "Si -3.815 9.696 38.950", "Si -4.624 11.425 40.754", "Ni -2.950 8.454 42.394", "Ni -4.122 10.681 42.992", "Si -5.211 9.013 41.799", "Si 1.285 3.603 43.601", "Ni -0.423 6.534 39.759", "Ni -1.173 9.098 40.258", "Si 1.924 6.176 39.340", "Si 0.889 8.208 40.786", "Ni 2.364 5.215 42.405", "Ni 1.229 7.534 43.041", "Si 0.114 5.848 41.911", "Si -1.011 8.250 43.625", "Ni -2.588 11.550 39.608", "Ni -3.785 13.619 40.464", "Si -0.430 11.042 39.138", "Si -5.166 5.411 40.725", "Ni 0.077 9.837 42.369", "Ni -1.032 12.221 42.994", "Si -2.135 10.631 41.718", "Si -3.306 12.882 43.514", "Ni 3.006 8.189 39.744", "Ni -2.348 2.693 40.282", "Si -6.371 7.344 39.207", "Si 0.006 2.200 40.947", "Ni -5.990 6.826 42.353", "Ni 0.518 1.410 43.106", "Si 3.252 7.452 41.943", "Si -1.817 2.042 43.611", "Ni -3.005 5.235 39.665", "Ni -4.274 7.636 40.171", "Si -1.037 4.168 39.065", "Si -2.223 6.886 41.038", "Ni -0.735 3.675 42.441", "Ni -1.852 6.004 43.128", "Si -2.907 4.344 41.814", "Si -4.068 6.748 43.600", "Ni -1.929 9.909 37.817", "Ni -5.638 9.813 45.124", "Ni 0.898 4.407 45.793", "Si -3.377 9.182 44.567", "Si -4.524 11.444 46.317", "Ni -2.985 8.347 47.830", "Ni -5.656 9.814 50.556", "Ni 0.889 4.415 51.213", "Ni -4.141 10.655 48.503", "Si -3.386 9.132 50.016", "Si -5.252 9.026 47.301", "Si 1.281 3.623 49.036", "Si -4.548 11.448 51.802", "Ni -3.007 8.349 53.259", "Ni -4.162 10.658 53.937", "Si -5.272 9.029 52.725", "Si 1.272 3.640 54.471", "Ni -0.255 6.721 45.112", "Ni -1.408 9.055 45.789", "Si 1.998 6.029 44.569", "Si 0.850 8.353 46.326", "Ni 2.401 5.257 47.827", "Ni -0.265 6.730 50.558", "Ni -1.420 9.034 51.222", "Ni 1.245 7.560 48.505", "Si 2.004 6.043 50.018", "Si 0.133 5.933 47.295", "Si -1.023 8.249 49.048", "Si 0.839 8.368 51.802", "Ni 2.382 5.269 53.259", "Ni 1.227 7.579 53.937", "Si 0.117 5.949 52.725", "Si -1.038 8.259 54.471", "Ni -2.564 11.380 45.077", "Ni -3.718 13.658 45.743", "Si -0.312 10.688 44.531", "Si -1.458 12.991 46.318", "Ni 0.084 9.878 47.834", "Ni -2.573 11.355 50.559", "Ni -3.727 13.656 51.218", "Ni -1.069 12.192 48.505", "Si -0.309 10.667 50.017", "Si -2.178 10.575 47.282", "Si -3.331 12.873 49.044", "Si -1.467 12.988 51.804", "Ni 0.073 9.888 53.259", "Ni -1.082 12.198 53.937", "Si -2.192 10.569 52.725", "Si -3.347 12.879 54.471", "Ni 2.823 8.245 45.106", "Ni -2.208 2.859 45.787", "Si -6.432 7.585 44.572", "Si 0.075 2.187 46.318", "Ni -6.068 6.806 47.823", "Ni 2.813 8.271 50.560", "Ni -2.189 2.875 51.223", "Ni 0.470 1.402 48.502", "Si -6.467 7.588 50.014", "Si 3.216 7.463 47.291", "Si -1.801 2.085 49.048", "Si 0.070 2.209 51.802", "Ni -6.087 6.809 53.259", "Ni 0.458 1.419 53.937", "Si 3.197 7.489 52.725", "Si -1.807 2.100 54.471", "Ni -3.348 5.194 45.113", "Ni -4.475 7.521 45.779", "Si -1.083 4.486 44.619", "Si -2.226 6.826 46.323", "Ni -0.694 3.710 47.825", "Ni -3.347 5.195 50.557", "Ni -4.498 7.498 51.215", "Ni -1.835 6.025 48.503", "Si -1.081 4.503 50.015", "Si -2.956 4.401 47.289", "Si -4.099 6.713 49.041", "Si -2.240 6.830 51.801", "Ni -0.697 3.729 53.259", "Ni -1.852 6.039 53.937", "Si -2.962 4.410 52.725", "Si -4.117 6.719 54.471", "O 1.172 9.392 37.112"]}, "notes_on_the_results": {"warnings": ["Inside NiSi, r²SCAN puts O 0.51 eV lower in place of Ni, so the main value from there isn't counted from its lowest site."]}, "run_times": ["r²SCAN relaxation in our DFT code, 35 runs (271 to 272 atoms): 342 to 1,729 s each on 16 vCPUs (AMD EPYC).", "search of the dopant's sites with the learned potential PET-MAD (271 atoms): 1,925 s on 16 vCPUs (AMD EPYC).", "r²SCAN single point in our DFT code, 12 runs (2 to 272 atoms): 3 to 377 s each on 16 vCPUs (AMD EPYC).", "r²SCAN single point in our DFT code, 17 runs (271 to 543 atoms): 357 to 831 s each on 32 vCPUs (AMD EPYC).", "HSE06 single point in our DFT code, 5 runs (271 to 272 atoms): 393 to 1,128 s each on 60 vCPUs (AMD EPYC, Intel Xeon).", "HSE06 single point in our DFT code, 5 runs (271 to 272 atoms): 466 to 504 s each on 32 vCPUs (AMD EPYC).", "r²SCAN relaxation in our DFT code, 4 runs (542 to 543 atoms): 632 to 1,139 s each on 60 vCPUs (AMD EPYC, Intel Xeon).", "r²SCAN band edges of a bulk crystal in our DFT code, 2 runs (2 atoms): 5 s each on 16 vCPUs (AMD EPYC).", "HSE06 band edges of a bulk crystal in our DFT code (2 atoms): 7 s on 16 vCPUs (AMD EPYC)."]}